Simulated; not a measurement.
{"formula": "Sc3Pt", "space_group": "Pnma", "property": "magnetic ground state among collinear orders", "method": {"name": "r²SCAN", "program": "dft", "known_error": "On metals with no moment on V to Ni or in an f shell in our tests, it told rightly whether a magnet has a net moment or is an antiferromagnet in 4 of 7, gave moments to 7 of 18 that have no magnetic order, and made weak magnets' moments several times too large. Its competing phases and elements may have used any of our builds. Put on one zero, their energies agreed within 0.13 meV per atom in nine of ten, but about one magnetic run in fifty ended in another state."}, "notes": ["The values leave out spin–orbit coupling."], "values": {"magnetic_order": "none", "kind_of_order_is_decided_in_this_method": true, "net_moment_μB_per_formula_unit": 0.0}, "structure": {"cell": {"a": 6.515, "b": 8.765, "c": 6.102}, "sites": [["Sc", "4c", 0.024, 0.25, 0.1034], ["Sc", "8d", 0.1875, 0.0537, 0.6924], ["Pt", "4c", 0.4103, 0.25, 0.9724]], "relaxed_in": "r²SCAN", "starting_structure": "a calculated one from the Alexandria database"}, "ground_state": {"method": "r²SCAN", "program": "dft", "energy_above_hull_meV_per_atom": 22}, "notes_on_the_results": {"notes": ["No lower state came from starting with parallel or opposed spins."]}}